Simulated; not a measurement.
{"formula": "Na2CrCl6", "space_group": "P2_1/c", "property": "magnetic ground state among collinear orders", "method": {"name": "r²SCAN+U (U = 1 eV on Cr)", "program": "dft", "known_error": "On oxides and halides with a U in our tests, it told rightly whether a magnet has a net moment or is an antiferromagnet in 158 of 184, missed measured ordered moments by 0.3 μB on average, and gave an order to 10 of 11 that really have none. Its competing phases and elements may have used any of our builds. Put on one zero, their energies agreed within 0.13 meV per atom in nine of ten, but about one magnetic run in fifty ended in another state."}, "notes": ["The moments are spins alone, and a site's is that within a sphere whose radius is about 0.4 of its atom's shortest bond.", "A label such as Cl1 counts that element's sites, in the structure's order.", "In our tests on five chlorides and bromides, the gap in r²SCAN with a U was up to 1.5 eV too narrow."], "caution": "Some of these results are doubtful; see the notes after them.", "structure": {"cell": {"a": 6.56, "b": 6.883, "c": 10.868, "beta": 122.08}, "sites": [["Na", "4e", 0.3156, 0.1063, 0.7774], ["Cr", "2a", 0, 0, 0], ["Cl", "4e", 0.1002, 0.0244, 0.2364], ["Cl", "4e", 0.2138, 0.7176, 0.0547], ["Cl", "4e", 0.3451, 0.1793, 0.0596]], "relaxed_in": "r²SCAN+U (U = 1 eV on Cr)", "starting_structure": "a calculated one from the Alexandria database"}, "values": {"magnetic_order": "ferromagnetic", "kind_of_order_is_decided_in_this_method": true, "net_moment_μB_per_formula_unit": 2.0, "magnetisation_T": 0.11, "site_moments_μB": {"Cr": 2.16, "Cl1": -0.07, "Cl2": -0.08}, "list_of_orders": [{"order": "parallel spins", "energy_meV_per_magnetic_atom": 0}, {"order": "spins opposed in none of the Cr–Cr pairs at 6.43 Å, all at 6.56 Å and none at 6.88 Å", "energy_meV_per_magnetic_atom": 2.7}, {"order": "spins opposed in 1/4 of the Cr–Cr pairs at 6.43 Å, none at 6.56 Å and half at 6.88 Å", "energy_meV_per_magnetic_atom": 3.0}, {"order": "spins opposed in half of the Cr–Cr pairs at 6.43 Å, all at 6.56 Å and none at 6.88 Å", "energy_meV_per_magnetic_atom": 5.3}, {"order": "spins opposed in all of the Cr–Cr pairs at 6.43 Å, all at 6.56 Å and none at 6.88 Å", "energy_meV_per_magnetic_atom": 7.9}]}, "ground_state": {"method": "r²SCAN+U", "program": "dft", "energy_above_hull_meV_per_atom": 76}, "notes_on_the_results": {"notes": ["By their coarse meshes of k-points, the list's energies can be several meV off.", "This is the lowest state found from ten collinear starts. The list's distances and energies, per Cr, are from rougher runs with fewer k-points, on the structure relaxed from parallel spins. With the full k-points, and relaxed only where that promised a gain, the best other state lies 2.7 meV per Cr higher. The list leaves out further states, from +5.6 up.", "The electrons with a U may settle in several states, and this is the lowest that a search found in this cell."]}}